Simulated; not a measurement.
{"formula": "TiNbP2", "space_group": "P-3m1", "property": "plasma frequency and Fermi velocity", "method": {"name": "r²SCAN", "program": "The DFT code and BoltzTraP2 26.3.1", "known_error": "In our tests on 28 metals, its plasma frequencies missed the measured ones by 13% in the median and were mostly too high, most of all in the magnets Fe and FeSn, at 1.7 and 2.6 times the measured."}, "notes": ["BoltzTraP2 interpolated the bands from 1293 irreducible k-points. The sums over the Fermi surface are at 300 K, without spin–orbit coupling. The plasma frequency is Drude's, unscreened. All electrons are taken to have one mean free path λ, which isn't calculated. Correlations that make electrons heavier are left out.", "These are the figures of the magnetic order that is given, and can change much with that order."], "caution": "The crystal's structure or ground state is in some doubt; see the notes after the results.", "structure": {"cell": {"a": 3.422, "c": 6.297}, "sites": [["Ti", "1a", 0, 0, 0], ["Nb", "1b", 0, 0, 0.5], ["P", "2d", "1/3", "2/3", 0.2447]], "relaxed_in": "r²SCAN", "starting_structure": "a calculated one from the Alexandria database"}, "values": {"plasma_frequency_eV": 2.88, "rms_fermi_velocity_1e5_m_per_s": 2.84, "resistivity_times_mean_free_path_1e-16_ohm_m2": 19.1, "lowest_plasma_frequency_eV": 2.17, "highest_plasma_frequency_eV": 3.18, "resistivity_times_mean_free_path_along_best_axis_1e-16_ohm_m2": 16.0, "resistivity_times_mean_free_path_along_worst_axis_1e-16_ohm_m2": 31.5}, "ground_state": {"method": "r²SCAN", "program": "dft", "energy_above_hull_meV_per_atom": 99, "magnetic_order": "antiferromagnetic", "kind_of_order_is_decided_in_this_method": false}, "notes_on_the_results": {"notes": ["The plasma frequency is 3.18 eV in the ab plane and 2.17 along c, with a root mean square of 2.88. On their own k-mesh, these sums have 0.63 states per eV and atom at the Fermi level.", "The resistivity times λ is 16.0 × 10⁻¹⁶ Ω m² in the ab plane and 31.5 along c, with a harmonic mean of 19.1.", "The remaining notes are on the crystal's structure and ground state.", "The magnetic order is undecided, since the lowest states are too close to rank with confidence. Only some starts reach its moments, and DFT often gives such a metal moments that the real one lacks, so this one's may not be real."]}, "run_times": {"this_property": ["r²SCAN single point with band energies, 8 runs (8 atoms, 2,178 k-points, spin-polarised): from 14 s (bands at 320 k-points) to 52 s (bands at 182 k-points) on 16 vCPUs, summing to 4.0 min.", "BoltzTraP2, band interpolation and Boltzmann transport, 4 runs (8 atoms, 14 bands): from 6 s (88 irreducible k-points) to 16 s (1,293 irreducible k-points) on 4 vCPUs (AMD EPYC), summing to 36 s.", "Together these used 67 vCPU-minutes."]}}